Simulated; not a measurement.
{"title": "Cl• breaking the Si–N back bond of (*N)₂SiF₂, from the Si side, on amorphous Si₃N₄ with 4.3 F and 4.3 NH per nm² (after 1 HF), at site 1", "sort": "a radical's attack on a back bond", "process": "chemical etching, by neutral molecules or atoms in a vacuum, with no ions, light or solvent", "equation": "(*N)₂SiF₂ + Cl(g) → (*N)SiClF₂ + *N•", "notation": "A star marks an atom that is bound to the rest of the solid, a dot a dangling bond, and (g) one molecule or atom in the gas.", "surface": "amorphous Si₃N₄ with 4.3 F and 4.3 NH per nm². The surface had already been through (*N)₃SiF + HF(g) → (*N)₂SiF₂ + *NH. Each earlier step gave the lowest such product that a search found, whatever its barrier. The values are those of this slab's site 1 alone, and a glass's other sites can differ widely, even with the same formula.", "molecules": ["Cl, chlorine atom"], "series": [{"series": "A radical breaks one of a surface atom's bonds (the surface: amorphous Si₃N₄ with 4.3 F and 4.3 NH per nm²; the site: 1; the bond: to *N (a back bond); the atom's end groups: F₂; the atom's bonds to the solid: 2; the atom that the radical attacks: the reacting one; the earlier steps: 1 × HF)", "what_changes": "the etchant", "here": "Cl"}, {"series": "A radical breaks one of a surface atom's bonds (the etchant: Cl; the atom's end groups: F₂; the atom's bonds to the solid: 2; the atom that the radical attacks: the reacting one; the earlier steps: 1 × HF; the kind of bond: one to the solid)", "what_changes": "the surface and its site", "here": "amorphous Si₃N₄ with 4.3 F and 4.3 NH per nm²; site 1; (*N)₂SiF₂; bond to *N (a back bond)"}, {"series": "A radical breaks one of a surface atom's bonds (the etchant: Cl; the surface: amorphous Si₃N₄ with 4.3 F and 4.3 NH per nm²; the site: 1; the atom's end groups at first: F; the atom that the radical attacks: the reacting one; the kind of bond: one to the solid; the earlier steps' gas: HF)", "what_changes": "the number of earlier steps on that atom", "here": "1, (*N)₂SiF₂, bond to *N (a back bond)"}], "method": {"slab": "The slab was cut from a glass that learned NEP potentials quenched from the melt, and that r²SCAN+rVV10 relaxed to zero stress. Its lower part is held, and the cut bonds there are capped with H. The learned PET-MAD-S 1.6 annealed both the glass and the slab's top, and r²SCAN+rVV10 then chose among several forms. For this record DFT relaxed all but the 39 held atoms of the slab's 97 (Si₃₁N₄₁H₁₉F₆), in a periodic cell of 10.73 by 10.87 Å at 87° (1.16 nm²) that is 22.5 Å high.", "dft": "Plane-wave PAW DFT, with a cutoff of 570 eV (around which the plane waves fade out), the Γ point alone, Gaussian smearing of 0.01 eV and a dipole correction. Each gas is one molecule in a box, at the same cutoff. Structures were converged on r²SCAN+rVV10's own forces, to 0.03 eV/Å unless a doubt says otherwise, by our optimiser, in which a learned potential only chooses the next point. Each energy is then a single point with a search for lower electronic states, magnetic ones included. The values in HSE06-D3(BJ), rev-vdW-DF2 and RPBE are such single points on r²SCAN+rVV10's structures, and not those methods' own minima or saddles. RPBE has no dispersion term, so can put a state that dispersion binds, as it does a large adsorbed molecule, far too high. The values on a finer k-mesh are single points on the same structures.", "search": "Paths were searched with the potential PET-MAD (PET-MAD-S 1.6, learned from r²SCAN without spin), with D3(BJ) added. From 2 choices of reacting atoms it relaxed 98 poses with the bonds half made, tried to climb from 5 of them to saddles, and drove the bonds from 10 other starts, and found 6 paths, repeats included. 4 of the lowest paths were then tried in DFT. The record gives one that runs downhill from the gas if there is one, and otherwise the lowest, preferring those without side reactions. Each saddle has a negative curvature in DFT, and was followed down on both sides. A lower path, or another reaction altogether, may exist. Any barrier between the gas and the path's start wasn't searched for in DFT. Beside those counts, a second search from 23 new starts, with another learned potential, offered DFT two further paths. The path that is given came from it. Paths that begin after some other reaction were refused. The lowest product was also sought by a second search, from new starts. Products with no other broken bond were also sought from every side of the bond. In a further try DFT led the etchant to the bond along 5 open lines, which PET-MAD had helped to choose. On a line, one of the etchant's atoms was held near points 0.2 Å apart while the rest relaxed roughly, and was then let go. Saddles were sought freely from the humps of any line that ended as asked. Of 5 starts, none gave the step's new bonds with no other change, and 4 took the etchant to another atom or bond. The adsorbed complex was relaxed from a minimum that this try or an earlier search had met.", "zero_point_terms": "They are harmonic, from the vibrations of 8 atoms at and around the reacting bonds, with all the others held.", "warnings": "The optimiser's points go through the program's interface for dynamics, which can warn of a trajectory's energy whenever the search jumps to an unrelated structure. A real change of electronic state at a given structure shows against its single point, and is then listed as a doubt."}, "known_errors": ["For five abstractions of H from silanes and germane by H or Br atoms in the gas, whose measured activation energies are 0.03 to 0.22 eV, r²SCAN+rVV10 and HSE06-D3(BJ) gave no barrier, and CCSD(T) on r²SCAN+rVV10's paths was 67% too low, so all missed our mark. The highest step of one atom's removal didn't predict the measured activation energies of eight whole etches of Si and SiO₂, and missed our mark. Three of those, all by halogens or their atoms, had a stage for which no path to a stable product was found, and the other five were off by 0.8 eV on average (about 80%).", "In a random 44 steps with a whole barrier, a harder search from another seed moved that by a mean 0.04 eV (3%), and lowered no highest saddle by over 0.05 eV, but in two it found only a barrier 0.3 or 0.5 eV (5 or 48%) higher. Of eight with a partial or stray path, it lowered one by 1.05 eV (75% of those barriers' mean). Of 11 with no barrier, it gave a saddle in one. ", "Energies are electronic ones, extrapolated to no smearing, with no zero-point, thermal or entropy terms and no spin–orbit coupling. They hold for this slab and coverage, and the slab's size wasn't varied for this case.", "A surface that earlier steps prepared may not be in its lowest form. ", "A radical's barrier depends on the side from which it comes, and even a harder search can miss the best side. "], "doubts": ["Semilocal DFT spreads an unpaired electron too widely, which usually lowers a radical's barriers, and can remove them.", "Spin–orbit coupling is left out. It lowers a free halogen atom more than a bound one, so energies from the gas are too low, slightly for Cl and most for I.", "This is one patch of 1.2 nm² of one glass, whose sites differ from each other and from other patches'. Its top has tetrahedra that share an edge, which may be unusually reactive.", "Some of these results are doubtful; see the notes after them."], "reacting_bonds": {"mechanism_searched": "The radical binds to the reacting Si atom, and the bond parts. An attack on the bond's other atom is another step.", "site_and_mechanism": "directly", "bonds_to_form": ["Si71–Cl98"], "bonds_to_break": ["Si71–N70"]}, "outcome": "One saddle was found on the path. The path's end is barely a minimum, and would hardly last.", "values": [{"quantity": "barrier, for a later part of the step", "definition": "The energy of the saddle less that of the adsorbed complex. The path itself starts 0.78 eV above the latter, and no barrier between those two was calculated.", "eV": {"r²SCAN+rVV10": 0.88, "HSE06-D3(BJ)": 0.97, "rev-vdW-DF2": 0.93, "RPBE": 0.79, "r²SCAN+rVV10 on a finer k-mesh": 0.89}, "agreement": "The slab's 3 methods with dispersion span 0.09 eV, or 10% of r²SCAN+rVV10's value.", "zero_point_term_to_add_eV": {"r²SCAN+rVV10": -0.02}}, {"quantity": "saddle's energy from the gas, for a later part of the step", "definition": "The energy of the saddle less that of the reactants apart. It's negative where the saddle lies below the gas's level.", "eV": {"r²SCAN+rVV10": -0.11, "HSE06-D3(BJ)": 0.1, "rev-vdW-DF2": -0.11, "RPBE": 0.28, "r²SCAN+rVV10 on a finer k-mesh": -0.1}, "agreement": "The slab's 3 methods with dispersion disagree on the sign, and span 0.21 eV, or 191% of r²SCAN+rVV10's value. RPBE, without dispersion, has the opposite sign to r²SCAN+rVV10.", "zero_point_term_to_add_eV": {"r²SCAN+rVV10": 0.0}}, {"quantity": "reverse barrier, for a part of the step", "definition": "The energy of the saddle less that of the path's end.", "eV": {"r²SCAN+rVV10": 0.0, "HSE06-D3(BJ)": 0.0, "rev-vdW-DF2": -0.01, "RPBE": 0.01, "r²SCAN+rVV10 on a finer k-mesh": 0.0}, "agreement": "The slab's 3 methods with dispersion span 0.01 eV.", "zero_point_term_to_add_eV": {"r²SCAN+rVV10": -0.01}}, {"quantity": "adsorption energy", "definition": "The energy of the adsorbed complex less that of the reactants apart. It's negative where the gas binds, before it reacts. Only places near the reacting sites were searched.", "eV": {"r²SCAN+rVV10": -0.99, "HSE06-D3(BJ)": -0.87, "rev-vdW-DF2": -1.04, "RPBE": -0.52, "r²SCAN+rVV10 on a finer k-mesh": -0.99}, "agreement": "The slab's 3 methods with dispersion agree on the sign, and span 0.17 eV, or 17% of r²SCAN+rVV10's value. RPBE, without dispersion, has the same sign as r²SCAN+rVV10.", "zero_point_term_to_add_eV": {"r²SCAN+rVV10": 0.02}}, {"quantity": "reaction energy", "definition": "The energy of the path's end less that of the reactants apart. It's negative where the step releases energy. The product is the minimum in which this path ends, and may not be the lowest.", "eV": {"r²SCAN+rVV10": -0.11, "HSE06-D3(BJ)": 0.1, "rev-vdW-DF2": -0.1, "RPBE": 0.27, "r²SCAN+rVV10 on a finer k-mesh": -0.1}, "agreement": "The slab's 3 methods with dispersion disagree on the sign, and span 0.21 eV, or 191% of r²SCAN+rVV10's value. RPBE, without dispersion, has the opposite sign to r²SCAN+rVV10.", "zero_point_term_to_add_eV": {"r²SCAN+rVV10": 0.0}}, {"quantity": "reaction energy to the lowest product found", "definition": "The same equation's energy, to the lowest product of a separate search over sites and conformers, which a learned potential proposed and DFT relaxed. No path to that product was calculated. This case's series take this value. Its route or site: directly. In it N66 is bonded to Si51 and Si63; Si71 is bonded to F95, F96, N70 and Cl98; Cl98 is bonded to Si71.", "eV": {"r²SCAN+rVV10": -0.85, "HSE06-D3(BJ)": -0.67, "rev-vdW-DF2": -0.77, "RPBE": -0.65, "r²SCAN+rVV10 on a finer k-mesh": -0.84}, "agreement": "The slab's 3 methods with dispersion agree on the sign, and span 0.18 eV, or 21% of r²SCAN+rVV10's value. RPBE, without dispersion, has the same sign as r²SCAN+rVV10."}], "states": {"about": "All of these are r²SCAN+rVV10's, unless a key names another method. An atom's number is its place in the cell, and a bonded neighbour is any atom within about 1.3 times the sum of the covalent radii, which at a saddle can be a mere contact. Energies count from the surface before the step, with any arriving gas far away. An imaginary wavenumber is from DFT's curvature along a direction that the optimiser's model gave, so its size is a lower limit. Atoms' moments are Hirshfeld's. A slab's gap and edges are those of the whole thin slab at its k-points, surface states and underside included, so they aren't the material's own. The dipole is the whole cell's, and is positive where its positive end is on top.", "in_order": [{"state": "the surface before the step", "is": "a minimum", "lengths_Å": {"Si71–N70": 1.73}, "bonded_neighbours_Å": {"N70": "Si71 1.73, Si69 1.74, Si60 1.77", "Si71": "F95 1.58, F96 1.58, N70 1.73, N66 1.74"}, "bader_charges_e": {"N70": -2.4, "Si71": 3.3}, "gap_eV": {"r²SCAN+rVV10": 4.2, "HSE06-D3(BJ)": 5.08}, "band_edges_from_the_vacuum_eV": {"r²SCAN+rVV10": {"highest_filled": -6.28, "lowest_empty": -2.08}, "HSE06-D3(BJ)": {"highest_filled": -6.96, "lowest_empty": -1.88}}, "dipole_e_Å": -0.65}, {"state": "the arriving gas", "is": "an atom of Cl", "bonded_neighbours_Å": {"Cl98": "none"}, "bader_charges_e": {"Cl98": 0.0}, "moments_muB": {"molecule": 1.0, "Cl98": 1.0}}, {"state": "the adsorbed complex", "is": "a minimum off the path, the lowest that was found with the gas whole, which may lie at another site", "energy_eV": -0.99, "lengths_Å": {"Cl98–N72": 2.47, "Cl98–Si59": 3.19}, "bonded_neighbours_Å": {"Si59": "N55 1.70, N49 1.72, N50 1.73, N72 1.78", "N72": "H90 1.01, Si69 1.78, Si59 1.78", "Cl98": "none"}, "bader_charges_e": {"Si59": 3.2, "N72": -1.69, "Cl98": -0.38}, "moments_muB": {"cell": 1.0, "Cl98": 0.53, "N72": 0.37}, "gap_eV": {"r²SCAN+rVV10": 1.47, "HSE06-D3(BJ)": 2.46}, "dipole_e_Å": -0.98}, {"state": "the path's start", "is": "a minimum", "energy_eV": -0.22, "lengths_Å": {"Si71–Cl98": 2.14, "Si71–N70": 1.99}}, {"state": "the saddle", "is": "a saddle", "energy_eV": -0.11, "lengths_Å": {"Si71–Cl98": 2.05, "Si71–N70": 2.57}, "angles_deg": {"N70–Si71–Cl98": 74}, "imaginary_wavenumber_per_cm": 31, "bonded_neighbours_Å": {"N70": "Si69 1.72, Si60 1.73", "Si71": "F95 1.59, F96 1.59, N66 1.74, Cl98 2.05", "Cl98": "Si71 2.05"}, "bader_charges_e": {"N70": -1.77, "Si71": 3.25, "Cl98": -0.75}, "moments_muB": {"cell": 1.0, "N70": 0.62, "N39": 0.14}, "gap_eV": {"r²SCAN+rVV10": 1.06, "HSE06-D3(BJ)": 2.01}, "dipole_e_Å": -0.77}, {"state": "the path's end", "is": "a minimum", "energy_eV": -0.11, "lengths_Å": {"Si71–Cl98": 2.04, "Si71–N70": 2.68}, "bonded_neighbours_Å": {"N70": "Si69 1.72, Si60 1.73", "Si71": "F95 1.58, F96 1.59, N66 1.73, Cl98 2.04", "Cl98": "Si71 2.04"}, "bader_charges_e": {"N70": -1.77, "Si71": 3.25, "Cl98": -0.75}, "moments_muB": {"cell": 1.0, "N70": 0.63, "N39": 0.13}, "gap_eV": {"r²SCAN+rVV10": 1.08, "HSE06-D3(BJ)": 2.04}, "dipole_e_Å": -0.74}]}, "structures": {"about": "Positions in Å of the reacting groups and the atoms that hold them, with the vacuum along +z. The minima and saddles are r²SCAN+rVV10's. The slab is periodic in its plane, so two bonded atoms may be printed a cell apart.", "the path's start": "Si60 4.56 10.67 12.18; N66 2.90 13.53 12.71; Si69 2.20 9.40 12.88; N70 3.19 10.81 13.28; Si71 2.75 12.52 14.18; F95 2.52 13.75 15.21; F96 1.31 11.87 14.51; Cl98 4.44 11.86 15.32", "the saddle": "Si60 4.54 10.65 12.21; N66 2.93 13.68 12.79; Si69 2.21 9.35 12.89; N70 3.19 10.70 13.30; Si71 2.78 12.99 14.39; F95 2.53 14.22 15.36; F96 1.44 12.19 14.65; Cl98 4.43 12.22 15.33", "the path's end": "Si60 4.53 10.65 12.21; N66 2.94 13.71 12.81; Si69 2.21 9.34 12.90; N70 3.19 10.68 13.31; Si71 2.82 13.09 14.42; F95 2.61 14.33 15.39; F96 1.47 12.29 14.68; Cl98 4.45 12.26 15.32"}, "notes_on_the_results": {"doubts": ["The path's start lies 0.78 eV above the adsorbed complex. No path up to it was converged, so a higher saddle may lie there.", "Another proposed path, which might be lower, came to nothing in DFT. The etchant had already reacted where the path began.", "One of the potential's lowest adsorbed complexes reacted as DFT relaxed it, by this step or another, so there may be a way with no barrier."]}, "run_times": ["search for the lowest product with the learned potential PET-MAD and D3(BJ), 2 runs (97 to 98 atoms): 481 to 526 s each on 16 vCPUs (AMD EPYC).", "r²SCAN+rVV10 relaxation, with the learned potential PET-MAD choosing the steps, 13 runs (95 to 98 atoms): 46 to 675 s each on 16 vCPUs (AMD EPYC, Intel Xeon, Intel Xeon 6975P-C).", "r²SCAN+rVV10 single point, with a search for lower electronic states, 18 runs (95 to 98 atoms): 29 to 305 s each on 16 vCPUs (AMD EPYC, Intel Xeon).", "r²SCAN+rVV10 relaxation of a molecule in the DFT code, with the learned potential PET-MAD choosing the steps, 2 runs (1 to 2 atoms): 11 to 77 s each on 8 vCPUs (AMD EPYC).", "r²SCAN+rVV10 single point of a molecule in the DFT code, with a search for lower electronic states, 3 runs (1 to 2 atoms): 17 to 366 s each on 8 vCPUs (AMD EPYC, AMD EPYC 9755).", "relaxations with the learned potential PET-MAD and D3(BJ) (97 atoms): 192 s on 8 vCPUs (Intel Xeon).", "search for the step's paths with the learned potential PET-MAD and D3(BJ) (98 atoms): 4,294 s on 16 vCPUs (AMD EPYC).", "starts for a second search with the learned potential PET-MAD and D3(BJ) (98 atoms): 375 s on 8 vCPUs (AMD EPYC).", "searches for saddles and their ends with a learned potential, and not DFT (98 atoms): 12 s on one shared H100.", "single points on a second search's paths with the learned potential PET-MAD and D3(BJ) (98 atoms): 89 s on 4 vCPUs (AMD EPYC).", "r²SCAN+rVV10 search for saddles and their ends in the DFT code, with the learned potential PET-MAD choosing the steps (98 atoms): 2,838 s on 16 vCPUs (AMD EPYC).", "first guesses at the step's saddles with the learned potential PET-MAD and D3(BJ) (98 atoms): 283 s on 16 vCPUs (AMD EPYC).", "relaxations with a learned potential, and not DFT (98 atoms): 32 s on one shared H100.", "checks of the proposed structures with the learned potential PET-MAD and D3(BJ) (98 atoms): 27 s on 8 vCPUs (Intel Xeon).", "rev-vdW-DF2 single point, with a search for lower electronic states, 2 runs (97 to 98 atoms): 27 to 83 s each on 16 vCPUs (AMD EPYC, Intel Xeon).", "RPBE single point, with a search for lower electronic states, 2 runs (97 to 98 atoms): 65 to 76 s each on 16 vCPUs (AMD EPYC, Intel Xeon).", "HSE06-D3(BJ) single point, with a search for lower electronic states, 2 runs (97 to 98 atoms): 12 to 13 s each on one H100.", "rev-vdW-DF2 single point of a molecule in the DFT code, with a search for lower electronic states (1 atoms): 84 s on 8 vCPUs (AMD EPYC).", "RPBE single point of a molecule in the DFT code, with a search for lower electronic states (1 atoms): 26 s on 8 vCPUs (AMD EPYC).", "HSE06-D3(BJ) single point of a molecule in the DFT code, with a search for lower electronic states (1 atoms): 34 s on 8 vCPUs (AMD EPYC).", "rev-vdW-DF2 single points on 3 structures in the DFT code, with a search for lower electronic states, 2 runs (98 atoms): 158 to 260 s each on 16 vCPUs (AMD EPYC, Intel Xeon).", "RPBE single points on 3 structures in the DFT code, with a search for lower electronic states, 2 runs (98 atoms): 119 to 147 s each on 16 vCPUs (AMD EPYC, Intel Xeon).", "HSE06-D3(BJ) single points on 3 structures in the DFT code, with a search for lower electronic states, 2 runs (98 atoms): 40 to 55 s each on one H100.", "r²SCAN+rVV10 single points on 3 structures in the DFT code, with a search for lower electronic states, 2 runs (98 atoms): 371 to 789 s each on 16 vCPUs (AMD EPYC, Intel Xeon).", "r²SCAN+rVV10 force constants by finite differences in the DFT code, 5 runs (97 to 98 atoms): 421 to 969 s each on 16 vCPUs (AMD EPYC, Intel Xeon).", "r²SCAN+rVV10 force constants by finite differences in the DFT code (1 atoms): 99 s on 8 vCPUs (AMD EPYC).", "search for open lines to the bond with the learned potential PET-MAD and D3(BJ) (98 atoms): 2,009 s on 16 vCPUs (AMD EPYC).", "r²SCAN+rVV10 search for a direct attack in the DFT code, with the learned potential PET-MAD choosing the steps, 5 runs (98 atoms): 1,143 to 3,022 s each on 16 vCPUs (AMD EPYC, Intel Xeon).", "search for an intact product with the learned potential PET-MAD and D3(BJ) (98 atoms): 540 s on 16 vCPUs (Intel Xeon)."]}